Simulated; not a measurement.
{"formula": "BaSrAuO3", "space_group": "C2/m", "property": "band gap", "method": {"name": "HSE06, without phonons or spin–orbit coupling", "program": "dft", "known_error": "We have no test on such magnets, and in our tests on 44 magnetic insulators of 3d metals HSE06 missed the measured gap by 0.7 eV on average."}, "notes": ["Whether the gap is direct is judged in the zone of the magnetic cell, which is twice as large as the crystal's primitive cell and folds its bands.", "HSE06 with spin–orbit coupling isn't set up here for magnets.", "Spin–orbit coupling, which is left out, may change this gap.", "The remaining notes are on the crystal's structure and ground state.", "r²SCAN can choose the wrong magnetic order, or give one to a crystal that really has none."], "caution": "The crystal's structure or ground state is in some doubt; see the notes after the results.", "values": {"band_gap_eV": 0.75, "gap_type": "direct", "least_direct_gap_eV": 0.75, "band_gap_with_spin_orbit_eV": null, "sizes_of_the_largest_moments_within_atomic_spheres_μB": {"Au": 0.21}}, "structure": {"cell": {"a": 13.445, "b": 4.377, "c": 7.283, "beta": 105.53}, "sites": [["Ba", "4i", 0.1453, 0, 0.0747], ["Sr", "4i", 0.1467, 0, 0.5709], ["Au", "4i", 0.4982, 0, 0.7342], ["O", "4i", 0.0005, 0, 0.2682], ["O", "4i", 0.3375, 0, 0.6582], ["O", "4i", 0.3421, 0, 0.1844]], "relaxed_in": "r²SCAN", "starting_structure": "a calculated one from the Alexandria database"}, "ground_state": {"method": "r²SCAN", "program": "dft", "energy_above_hull_meV_per_atom": 78, "band_gap_eV": 0.06, "magnetic_order": "antiferromagnetic", "kind_of_order_is_decided_in_this_method": false}, "notes_on_the_results": {"notes": ["The remaining notes are on the crystal's structure and ground state.", "The magnetic order is undecided, since the lowest states are too close to rank with confidence."]}, "run_times": {"this_property": ["HSE06 single point with band energies, 2 runs (24 atoms, 18 k-points, spin-polarised): 1.8 min (bands at 7 k-points) and 2.0 min (bands at 9 k-points) on 16 vCPUs (AMD EPYC)."]}}